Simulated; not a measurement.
{"formula": "Fe14GaSi", "space_group": "P4/mmm", "property": "magnetic moments under pressure", "method": {"name": "r²SCAN, from cells of slightly less and more volume with the shape and atoms relaxed, at 0 K", "program": "dft", "known_error": "In our tests of r²SCAN on three strongly magnetic metals, the net moment's fall with pressure was within 12% of the measured one in two of them, but three times too small in YFe₂, and in 29 crystals whose d ln m/d ln V was 1 or more, another meta-GGA found no magnetic order in half, and typically differed by a factor of two in the rest."}, "notes": ["The remaining notes are on the crystal's structure and ground state.", "r²SCAN puts the magnetic metals Cr, Fe and Co too low in energy beside many of their compounds, so one that has been made can seem unstable, most of all where that element is among its competing phases.", "r²SCAN can give a metal moments that are too large, or that the real one lacks, and can choose the wrong order."], "caution": "Some of these results are doubtful; see the notes after them.", "structure": {"cell": {"a": 4.961, "c": 7.779}, "sites": [["Fe", "1a", 0, 0, 0], ["Fe", "1c", 0.5, 0.5, 0], ["Fe", "2e", 0, 0.5, 0.5], ["Fe", "2f", 0, 0.5, 0], ["Fe", "8r", 0.2513, 0.2513, 0.2551], ["Ga", "1b", 0, 0, 0.5], ["Si", "1d", 0.5, 0.5, 0.5]], "relaxed_in": "r²SCAN", "starting_structure": "a calculated one from the Alexandria database"}, "values": {"log_moment_slope_with_log_volume": 0.6, "hydrostatic_bulk_modulus_GPa": 164}, "ground_state": {"method": "r²SCAN", "program": "dft", "energy_above_hull_meV_per_atom": 64, "magnetic_order": "ferromagnetic"}, "notes_on_the_results": {"notes": ["With 2% less and more volume (steps of 0.02 in ln V), and the shape and atoms relaxed, in the same magnetic order, the pressure changes by +3.46 and −3.09 GPa, which is a bulk modulus of 164 GPa. Each 1% of volume changes a by 0.32% and c by 0.37%.", "The integral of the spin density's size, which is 2.56 μB per atom, changes by −1.16% when squeezed and by +1.22% when stretched, so d ln m/d ln V is 0.60. The net moment changes by −0.369 and +0.397 μB per formula unit.", "In this method a strain lowers the structure's energy, so it is mechanically unstable, and these results are for it with its symmetry kept."]}, "run_times": {"this_property": ["r²SCAN relaxation in a fixed cell, 7 runs (16 atoms, 490 k-points, spin-polarised): from 27 s (1 step) to 49 s (3 steps) on 16 vCPUs (Intel Xeon), summing to 4.5 min."]}}